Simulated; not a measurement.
{"material": "amorphous SiO₂/largely crystalline HfO₂ with an oxide layer of 75% Ba and 25% Sr", "family": "dipole layers between amorphous silica and largely crystalline hafnia", "design": {"dopant": "Sr", "codopant": "Ba", "share": 75}, "added_cations_1e14_per_cm2": {"Ba": 5.44, "Sr": 1.81}, "method": "Learned potentials made this structure. NEP89 quenched the two films, and PET-MAD relaxed them, and then, with every mass set to 25 u, melted the middle of the stack at 5000 K, held it at 3200 K for 4.5 ps, cooled it to 1400 K in 9 ps and then to 100 K, and relaxed it. r²SCAN at 500 eV (PAW, Γ point, dipole correction) then relaxed it for up to 12 steps, towards 0.12 eV/Å. Atoms tagged 0 stayed where the potentials put them, and those tagged 2 moved as one body. The undoped stacks' and crystalline oxides' values were calculated beforehand in the DFT code, with the same PAW files. A threshold shift is the vacuum step of a blank, which is the same stack with a layer of HfO₂, less this stack's.", "check_against_measurements": "This method missed its check: for six elements, differences between mean shifts were 0.32 V off, where 0.25 was allowed and predicting no change gives 0.44. That supports a large change's direction, and not its size. The other quantities are unchecked. No measured shift was compared for Ba. Measured with Sr alone, in other stacks: the most negative of five caps of unknown dose (Kirsch et al., Applied Physics Letters, 2008), whose shifts were 0.25 to 0.6 V in size (Sivasubramani et al., VLSI Symposium 2007).", "limits": "There is no silicon channel, gate metal or fixed charge, and the layer was put at the interface by hand. The potentials have no explicit long-range electrostatics. PET-MAD's energies favour large dipoles more than r²SCAN's do, so it probably exaggerates differences between layers. The slab's free faces can set its gap. The melt's height is fixed by an assumed volume for each oxide, which the added thickness mostly repeats.", "note": "This is one small glass. Its step scatters from glass to glass by 0.6 to 1.2 V, depending on the layer, so only the mean of many is a prediction. A state's shares are as the DFT code divides it among the atoms, and another division would give other shares.", "zero_of_the_shifts": "The blank only adds HfO₂ to HfO₂, which should shift nothing, yet its vacuum step lies 0.26 ± 0.05 V from that of the stack with no layer, for an unknown cause. So the zero of these shifts is unsure by about that much, and those from the blank were mostly more negative than the measured ones.", "threshold_shift_of_all_cells_V": {"mean": -1.369, "standard_error": 0.078, "cells": 128, "mean_from_the_stack_with_no_layer": -1.104}, "r2SCAN": {"vacuum_step_hafnia_less_silica_eV": -1.009, "slab_gap_eV": 4.351, "highest_filled_state_shares": {"Si": 0.05, "O": 0.94, "Hf": 0.0, "Ba": 0.0, "Sr": 0.01}, "lowest_empty_state_shares": {"Si": 0.0, "O": 0.4, "Hf": 0.6, "Ba": 0.0, "Sr": 0.0}, "threshold_shift_V": -1.012, "largest_force_left_eV_per_angstrom": 0.074, "dopants": {"Ba": {"effective_coordination_number": 5.81, "oxygen_bond_angstrom": 2.738, "share_of_its_oxygens_on_Si": 0.77, "share_of_its_oxygens_on_Hf": 0.57}, "Sr": {"effective_coordination_number": 4.83, "oxygen_bond_angstrom": 2.474, "share_of_its_oxygens_on_Si": 0.73, "share_of_its_oxygens_on_Hf": 0.55}}, "Si_O_Si_bridges": 38, "oxygens_on_one_Si": 20, "O_O_bonds": 0}, "structure_from_the_learned_potentials": {"cell_angstrom": [10.5, 10.5, 30.0], "elements": "Si O Si O Si O Si Si O O O Si O Si O O O Si O O O O Si O Si O O O O Si O O O O O O Si Si Si Si Si O O O O O Si O O O O O O O O O Si O O O Si Si O O O Si O Si O O Si Si O O Hf Hf O O Hf O Hf O O O O Hf Hf O Hf O Hf O O Hf O O O O O Hf O Hf O O O O Hf O O O O Hf O O Hf O O Hf Hf O O Hf O Hf Hf O Hf O O O Hf O O O Hf O O O O O O Hf Hf O O Ba O Ba Ba Ba Ba O O O Sr Sr O O Ba O", "tags": "0101000011111101111111011001100100101110100001111000001000010100110100101212211221211221122211122111212111112212111122111222121212212212221212221111111111111111", "positions_angstrom": [[3.743, 9.258, 7.537], [7.212, 5.007, 10.68], [0.996, 9.025, 6.696], [9.913, 3.051, 15.6], [5.669, 6.847, 7.703], [3.729, 0.395, 7.751], [1.188, 6.043, 6.376], [9.689, 3.949, 6.145], [7.966, 1.033, 14.245], [1.691, 10.285, 10.382], [7.072, 7.411, 16.65], [8.72, 1.341, 9.633], [0.007, 8.335, 13.984], [2.435, 2.72, 13.159], [6.398, 7.084, 9.128], [7.802, 7.553, 11.185], [3.98, 2.793, 13.374], [7.34, 7.502, 12.786], [0.311, 4.645, 10.213], [8.726, 0.164, 10.694], [5.877, 5.152, 17.376], [1.92, 4.044, 12.355], [3.985, 4.706, 6.498], [7.697, 9.034, 13.353], [0.776, 2.159, 15.869], [5.349, 4.508, 5.572], [6.988, 3.467, 7.406], [8.6, 2.766, 10.485], [3.594, 9.635, 12.1], [10.188, 5.199, 8.81], [9.614, 4.097, 7.772], [5.59, 10.334, 14.308], [8.946, 6.193, 9.095], [3.477, 3.138, 6.736], [0.403, 6.179, 12.372], [4.702, 2.614, 8.818], [7.281, 5.868, 17.013], [10.179, 6.829, 13.668], [4.609, 2.813, 10.415], [4.295, 1.884, 7.433], [7.413, 3.521, 11.365], [2.595, 9.152, 6.388], [4.532, 5.652, 7.748], [8.241, 4.316, 5.439], [0.747, 9.041, 8.306], [4.014, 4.215, 10.713], [0.504, 4.642, 11.837], [1.55, 7.584, 10.544], [9.946, 3.758, 12.64], [8.18, 1.117, 6.401], [0.695, 7.567, 6.029], [9.844, 1.242, 8.411], [0.072, 10.287, 6.207], [0.232, 5.026, 5.559], [1.925, 1.354, 12.361], [2.716, 5.594, 5.972], [6.854, 4.629, 6.254], [5.634, 1.477, 6.621], [7.288, 1.22, 8.812], [3.934, 1.338, 10.77], [9.772, 1.103, 6.759], [7.163, 10.152, 14.507], [5.046, 8.304, 7.2], [3.22, 8.6, 8.93], [6.107, 2.571, 11.078], [7.64, 6.419, 10.024], [6.85, 6.189, 6.764], [1.694, 8.824, 9.616], [0.929, 5.877, 7.987], [10.278, 2.436, 5.961], [2.822, 0.346, 11.421], [7.044, 1.832, 7.316], [6.737, 3.322, 19.429], [2.947, 2.944, 22.548], [5.551, 1.5, 19.224], [1.699, 6.436, 24.134], [5.802, 4.69, 24.558], [3.528, 8.169, 20.794], [3.17, 10.074, 20.307], [0.552, 4.686, 24.561], [1.699, 2.938, 24.134], [1.586, 4.481, 20.15], [8.197, 2.937, 22.548], [6.138, 0.893, 17.423], [9.677, 2.516, 18.711], [9.61, 8.186, 23.03], [6.949, 2.938, 24.135], [1.302, 7.104, 19.189], [2.834, 3.009, 20.472], [0.554, 8.187, 24.554], [4.361, 8.19, 23.03], [5.476, 9.94, 22.745], [4.075, 4.706, 20.96], [5.282, 4.861, 19.22], [1.69, 2.433, 14.591], [0.554, 1.188, 24.557], [8.196, 6.441, 22.548], [9.587, 1.14, 20.969], [1.791, 1.309, 20.12], [6.215, 9.198, 17.524], [2.995, 4.692, 24.506], [8.295, 6.449, 20.253], [0.225, 6.434, 22.745], [1.508, 2.528, 17.277], [9.312, 8.122, 20.9], [1.865, 7.476, 16.369], [8.523, 9.919, 20.292], [7.774, 4.836, 15.833], [0.227, 2.938, 22.744], [2.945, 9.937, 22.546], [7.206, 0.991, 20.213], [9.612, 4.686, 23.031], [2.026, 9.771, 18.59], [6.428, 6.118, 20.205], [8.953, 4.319, 14.307], [4.772, 10.069, 19.13], [8.246, 1.192, 24.506], [1.698, 9.936, 24.131], [2.815, 7.93, 17.907], [9.592, 10.248, 18.598], [7.612, 9.735, 16.024], [9.612, 1.189, 23.03], [5.803, 1.188, 24.56], [6.947, 6.439, 24.133], [8.494, 2.771, 20.328], [2.996, 8.188, 24.505], [2.56, 6.288, 20.46], [2.995, 1.19, 24.499], [4.24, 1.29, 20.933], [8.243, 4.689, 24.503], [4.361, 4.69, 23.031], [9.166, 4.696, 20.802], [8.246, 8.189, 24.506], [8.195, 9.94, 22.549], [0.656, 0.991, 18.494], [5.475, 2.939, 22.746], [2.946, 6.439, 22.548], [5.804, 8.191, 24.557], [7.319, 8.759, 19.145], [0.223, 9.937, 22.744], [8.471, 5.93, 18.22], [4.363, 1.188, 23.029], [6.949, 9.939, 24.135], [5.475, 6.44, 22.743], [5.782, 7.239, 12.88], [0.444, 4.907, 17.801], [8.496, 6.515, 13.45], [9.881, 8.381, 16.642], [10.074, 0.12, 12.79], [3.842, 8.37, 14.361], [6.123, 10.227, 11.241], [4.147, 3.031, 18.918], [10.311, 5.761, 14.898], [3.722, 6.223, 18.796], [3.64, 6.445, 10.666], [8.39, 1.475, 16.804], [7.438, 3.715, 12.987], [4.472, 8.524, 16.898], [5.665, 2.613, 14.924], [0.259, 0.655, 16.27]]}, "structure_after_r2SCAN": {"cell_angstrom": [10.5, 10.5, 30.0], "elements": "Si O Si O Si O Si Si O O O Si O Si O O O Si O O O O Si O Si O O O O Si O O O O O O Si Si Si Si Si O O O O O Si O O O O O O O O O Si O O O Si Si O O O Si O Si O O Si Si O O Hf Hf O O Hf O Hf O O O O Hf Hf O Hf O Hf O O Hf O O O O O Hf O Hf O O O O Hf O O O O Hf O O Hf O O Hf Hf O O Hf O Hf Hf O Hf O O O Hf O O O Hf O O O O O O Hf Hf O O Ba O Ba Ba Ba Ba O O O Sr Sr O O Ba O", "tags": "0101000011111101111111011001100100101110100001111000001000010100110100101212211221211221122211122111212111112212111122111222121212212212221212221111111111111111", "positions_angstrom": [[3.743, 9.258, 7.537], [7.17, 5.001, 10.654], [0.996, 9.025, 6.696], [9.827, 2.843, 15.531], [5.669, 6.847, 7.703], [3.729, 0.395, 7.751], [1.188, 6.043, 6.376], [9.689, 3.949, 6.145], [7.761, 0.916, 14.219], [1.64, 10.256, 10.366], [6.853, 7.166, 16.506], [8.716, 1.343, 9.629], [-0.16, 8.208, 13.943], [2.38, 2.608, 13.182], [6.398, 7.084, 9.128], [7.804, 7.536, 11.156], [3.937, 2.668, 13.329], [7.218, 7.424, 12.705], [0.295, 4.577, 10.189], [8.722, 0.179, 10.7], [5.684, 4.876, 17.213], [1.864, 3.928, 12.371], [3.985, 4.706, 6.498], [7.527, 8.951, 13.289], [0.687, 1.962, 15.84], [5.349, 4.508, 5.572], [6.988, 3.467, 7.406], [8.545, 2.778, 10.438], [3.614, 9.607, 11.984], [10.188, 5.199, 8.81], [9.614, 4.097, 7.772], [5.408, 10.171, 14.34], [8.946, 6.193, 9.095], [3.477, 3.138, 6.736], [0.285, 6.063, 12.341], [4.702, 2.614, 8.818], [7.086, 5.63, 16.891], [10.015, 6.704, 13.614], [4.525, 2.84, 10.405], [4.295, 1.884, 7.433], [7.346, 3.501, 11.313], [2.595, 9.152, 6.388], [4.532, 5.652, 7.748], [8.241, 4.316, 5.439], [0.747, 9.041, 8.306], [3.948, 4.253, 10.692], [0.46, 4.528, 11.816], [1.584, 7.548, 10.554], [9.908, 3.61, 12.597], [8.18, 1.117, 6.401], [0.695, 7.567, 6.029], [9.844, 1.242, 8.411], [0.072, 10.287, 6.207], [0.232, 5.026, 5.559], [1.861, 1.218, 12.434], [2.716, 5.594, 5.972], [6.854, 4.629, 6.254], [5.634, 1.477, 6.621], [7.288, 1.22, 8.812], [3.801, 1.391, 10.752], [9.772, 1.103, 6.759], [6.985, 10.015, 14.474], [5.046, 8.304, 7.2], [3.22, 8.6, 8.93], [6.028, 2.573, 11.04], [7.634, 6.405, 10.008], [6.85, 6.189, 6.764], [1.688, 8.789, 9.618], [0.929, 5.877, 7.987], [10.278, 2.436, 5.961], [2.767, 0.32, 11.395], [7.044, 1.832, 7.316], [6.532, 3.054, 19.276], [2.707, 2.662, 22.408], [5.355, 1.24, 19.095], [1.458, 6.154, 23.994], [5.561, 4.408, 24.418], [3.343, 7.889, 20.66], [2.986, 9.795, 20.166], [0.311, 4.404, 24.421], [1.458, 2.656, 23.994], [1.384, 4.211, 20.022], [7.956, 2.655, 22.409], [5.965, 0.66, 17.299], [9.469, 2.266, 18.606], [9.37, 7.904, 22.89], [6.708, 2.656, 23.995], [1.109, 6.85, 19.051], [2.623, 2.733, 20.328], [0.314, 7.904, 24.415], [4.12, 7.908, 22.89], [5.235, 9.658, 22.605], [3.868, 4.425, 20.811], [5.065, 4.585, 19.062], [1.693, 2.352, 14.654], [0.313, 0.906, 24.417], [7.955, 6.159, 22.408], [9.375, 0.859, 20.824], [1.586, 1.018, 20.043], [6.018, 8.963, 17.385], [2.754, 4.41, 24.366], [8.045, 6.185, 20.147], [-0.016, 6.152, 22.605], [1.345, 2.293, 17.294], [9.083, 7.852, 20.764], [1.692, 7.28, 16.208], [8.297, 9.649, 20.16], [7.645, 4.592, 15.751], [-0.014, 2.656, 22.604], [2.705, 9.655, 22.407], [6.99, 0.733, 20.111], [9.371, 4.404, 22.891], [1.832, 9.508, 18.466], [6.182, 5.85, 20.056], [8.882, 4.13, 14.248], [4.577, 9.801, 18.976], [8.005, 0.91, 24.366], [1.457, 9.654, 23.992], [2.63, 7.671, 17.755], [9.38, 9.994, 18.467], [7.486, 9.521, 15.949], [9.371, 0.907, 22.891], [5.563, 0.906, 24.42], [6.707, 6.157, 23.993], [8.271, 2.502, 20.204], [2.755, 7.906, 24.365], [2.362, 6.017, 20.312], [2.755, 0.908, 24.36], [4.037, 1.018, 20.791], [8.002, 4.407, 24.363], [4.12, 4.408, 22.891], [8.931, 4.431, 20.664], [8.006, 7.907, 24.366], [7.955, 9.658, 22.409], [0.461, 0.718, 18.424], [5.234, 2.657, 22.606], [2.706, 6.157, 22.408], [5.564, 7.909, 24.417], [7.099, 8.498, 19.012], [-0.018, 9.655, 22.605], [8.246, 5.701, 18.111], [4.123, 0.906, 22.889], [6.709, 9.657, 23.996], [5.234, 6.158, 22.603], [5.656, 7.142, 12.694], [0.195, 4.656, 17.726], [8.337, 6.416, 13.397], [9.686, 8.111, 16.589], [9.967, 0.013, 12.838], [3.642, 8.259, 14.242], [6.083, 10.31, 11.241], [3.946, 2.757, 18.774], [10.146, 5.626, 14.842], [3.508, 5.935, 18.628], [3.763, 6.516, 10.721], [8.245, 1.251, 16.722], [7.371, 3.629, 12.932], [4.284, 8.273, 16.758], [5.54, 2.57, 14.989], [0.155, 0.448, 16.151]]}, "run_times": ["melt and quench of 2 cells with the learned potential PET-MAD, 64 runs (160 atoms): 3,698 to 8,943 s each on 4 vCPUs (AMD EPYC, Intel Xeon).", "r²SCAN relaxation, 128 runs (160 atoms): 133 to 767 s each on 16 vCPUs (AMD EPYC, Intel Xeon).", "HSE06 single point, 4 runs (160 atoms): 456 to 1,087 s each on 16 vCPUs (AMD EPYC, Intel Xeon)."]}